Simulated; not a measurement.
{"formula": "PbGdAgTe3", "space_group": "P2_1/m", "property": "Bader charges", "method": {"name": "r²SCAN+rVV10, with Bader's analysis of the density", "program": "our DFT code", "known_error": "In our tests on over 100 crystals, our DFT code's and VASP's mean charges of an element differed by 0.01 e in the median, and by about 0.3 e at most, in perchlorates, where our DFT code's match a calculation with all the electrons."}, "notes": ["Sites are numbered by element in the order of the structure's list, and are given only where an element's atoms differ by 0.05 e or more.", "A Bader charge is not an oxidation state: in a salt it's usually smaller, and in an alloy it also counts how the atoms share the space.", "Our own script averages the atoms' charges, and gives any maximum of the density on a bond between two like atoms of a non-metal or metalloid to those atoms.", "The values leave out spin–orbit coupling.", "The remaining notes are on the crystal's structure and ground state.", "Without spin–orbit coupling, a narrow gap in r²SCAN+rVV10 of a compound of Sb, Te, Hg or Tl can be too wide as well as too narrow.", "With spin–orbit coupling a gap in r²SCAN+rVV10 is usually too narrow, so it needn't be nearer the real one than the gap without.", "r²SCAN+rVV10 can choose the wrong magnetic order, or give one to a crystal that really has none."], "caution": "The crystal's structure or ground state is in some doubt; see the notes after the results.", "values": {"mean_charges_e": {"Ag": 0.04, "Pb": 0.88, "Gd": 1.72, "Te": -0.88}, "charges_of_unlike_sites_e": {"Te1": -0.9, "Te2": -1.08, "Te3": -0.67}, "mean_basin_volumes_Å3": {"Ag": 20.8, "Pb": 27.0, "Gd": 18.6, "Te": 39.9}}, "structure": {"cell": {"a": 8.869, "b": 4.362, "c": 9.918, "beta": 104.13}, "sites": [["Ag", "2e", 0.0808, 0.25, 0.082], ["Pb", "2e", 0.1947, 0.25, 0.7503], ["Gd", "2e", 0.6779, 0.25, 0.6717], ["Te", "2e", 0.0897, 0.25, 0.3684], ["Te", "2e", 0.5737, 0.25, 0.3455], ["Te", "2e", 0.7397, 0.25, 0.99]], "relaxed_in": "r²SCAN+rVV10", "starting_structure": "a calculated one from the Open Quantum Materials Database"}, "ground_state": {"method": "r²SCAN+rVV10", "program": "our DFT code", "energy_above_hull_meV_per_atom": 18, "magnetic_order": "antiferromagnetic"}, "notes_on_the_results": {"notes": ["The remaining notes are on the crystal's structure and ground state.", "The crystal's relaxation moved far from the starting structure.", "The ground state's band edges weren't searched for again with spin–orbit coupling, so its gap with that may be too wide."]}, "run_times": {"this_property": ["Our DFT code, r²SCAN+rVV10 single point with Bader charges (24 atoms, 60 k-points, spin-polarised): 93 s on 16 vCPUs (Intel Xeon)."]}}